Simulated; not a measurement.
{"formula": "PbVI4", "space_group": "C2/m", "property": "one free layer's structure and bands, and the energy to peel it off the crystal", "method": {"name": "r²SCAN+U+rVV10 (U = 1 eV on V), with HSE06 for the gap that is marked so", "program": "dft", "known_error": "Layers with moments or a Hubbard U are all but untested against measurement, and in our tests of r²SCAN+rVV10 on others its exfoliation energies lay within the wide scatter of measurements for three crystals and 35% under the one measurement for a fourth, the gaps of 11 monolayers were on average a fifth narrower than tunnelling spectra give on a substrate (which itself narrows them), and the ionisation energies of three dichalcogenides were within 0.15 eV of the usual values on a substrate, so that with the narrow gaps their affinities came out 0.4 to 0.6 eV too large, while wide-gap BN's ionisation energy was 1.5 eV too small. Those tests were all without HSE06."}, "notes": ["X lies along the layer's a, and Y along its b.", "The layer's gap and levels depend on the Hubbard U, and on the program: in our tests on three such layers, two programs' gaps differed by 0.03 to 0.5 eV.", "The layer's other figures leave out spin–orbit coupling.", "The free layer keeps the order of spins that it has within the crystal, and no other was tried.", "The shortest contact between the crystal's layers is I–I.", "The layer was relaxed with about 14 Å of vacuum between its images, keeping its symmetry, and wasn't tested for distortions or unstable vibrations. Its cell is converged to about 0.3% by its stress, with any steps made between relaxations in fixed cells.", "The space group and the ground state are the bulk crystal's, as are the sizes of the errors in the later notes, though their warnings about the method hold for the layer too.", "The remaining notes are on the crystal's structure and ground state.", "In our tests on five chlorides and bromides, the gap in r²SCAN with a U was up to 1.5 eV too narrow.", "With spin–orbit coupling a gap in r²SCAN+U+rVV10 is usually too narrow, so it needn't be nearer the real one than the gap without.", "r²SCAN+U+rVV10 can choose the wrong magnetic order, or give one to a crystal that really has none."], "caution": "Some of these results are doubtful; see the notes after them.", "values": {"exfoliation_energy_meV_per_Å2": 11.5, "exfoliation_energy_meV_per_atom": 63, "exfoliation_energy_from_a_better_stacking_meV_per_Å2": 12.1, "layer_band_gap_eV": 2.64, "layer_gap_is_direct": null, "layer_least_direct_gap_within_one_spin_eV": 2.68, "layer_least_direct_gap_at": "Γ", "layer_band_gap_hse06_eV": 3.14, "layer_band_gap_with_spin_orbit_eV": 2.13, "layer_ionisation_energy_eV": 5.82, "layer_electron_affinity_eV": 3.18, "layer_magnetic_order": "ferromagnetic", "layer_net_moment_μB_per_formula_unit": 3.0, "layer_thickness_between_outermost_nuclei_Å": 3.6, "layer_strain_when_freed_percent": {"least": -0.2, "greatest": 0.0}, "layer_spacing_in_the_crystal_Å": 6.9, "shortest_contact_between_layers_Å": 4.08}, "structure": {"free_layer": {"layer_group_in_its_standard_setting": "p2/m11", "cell": {"a": 4.27, "b": 7.71, "gamma": 90.0}, "columns": ["element", "x", "y", "height_Å", "moment_within_its_sphere_μB"], "atoms": [["Pb", 0.0, 0.0, 0.0, 0.01], ["V", 0.5, 0.5, 0.0, 2.73], ["I", 0.5, 0.2041, -1.798, -0.01], ["I", 0.0, 0.643, -1.645, -0.02], ["I", 0.0, 0.357, 1.645, -0.02], ["I", 0.5, 0.7959, 1.798, -0.01]], "relaxed_in": "r²SCAN+U+rVV10 (U = 1 eV on V)"}, "bulk_crystal": {"cell": {"a": 16.001, "b": 4.278, "c": 7.711, "beta": 120.47}, "sites": [["Pb", "2a", 0, 0, 0], ["V", "2d", 0, 0.5, 0.5], ["I", "4i", 0.1202, 0, 0.4833], ["I", "4i", 0.3715, 0, 0.0686]], "relaxed_in": "r²SCAN+U+rVV10 (U = 1 eV on V)", "starting_structure": "a calculated one from the Alexandria database"}}, "ground_state": {"method": "r²SCAN+U+rVV10", "program": "dft", "energy_above_hull_meV_per_atom": 33, "magnetic_order": "ferromagnetic", "kind_of_order_is_decided_in_this_method": false}, "notes_on_the_results": {"notes": ["By an estimate from runs of rigid layers, the crystal would gain 0.6 meV/Å² by sliding its layers to another stacking.", "The layer's gap comes out indirect, with its valence top at a point 0.2 of the way from Γ to X and its conduction bottom at Y, but by under 0.1 eV, too little for the method to settle.", "In HSE06, by the DFT code, at the same positions and without spin–orbit coupling, the layer's gap is 3.14 eV. The crystal's gap in HSE06 is 2.91 eV.", "In the DFT code's r²SCAN+U+rVV10, the layer's gap is 2.13 eV with spin–orbit coupling and 2.64 eV without. The run with the coupling was started with the spins along the layer's normal.", "The remaining notes are on the crystal's structure and ground state.", "The magnetic order is undecided, since the lowest states are too close to rank with confidence.", "The gap depends on the order: in r²SCAN+U+rVV10 and on the same k-points, another state, with opposed spins and no net moment, has a gap that is 0.30 eV wider."]}, "run_times": {"this_property": ["r²SCAN+U+rVV10 single point, 10 runs (6 atoms, spin-polarised): from 11 s (18 k-points, cell with vacuum) to 44 s (72 k-points) on 4 vCPUs, summing to 4.8 min.", "r²SCAN+U+rVV10 relaxation in a fixed cell, 4 runs (6 atoms, 18 k-points, spin-polarised, cell with vacuum, 4 steps): 14 to 20 s each on 16 vCPUs (Intel Xeon), summing to 66 s.", "r²SCAN+U+rVV10 single point with band energies, 7 runs (6 atoms, spin-polarised, cell with vacuum): from 6 s (18 k-points, bands at 17 k-points) to 62 s (18 k-points, bands at 46 k-points) on 16 vCPUs, summing to 3.2 min.", "HSE06 single point with band energies (6 atoms, 18 k-points, bands at 9 k-points, spin-polarised): 81 s on 32 vCPUs (Intel Xeon).", "HSE06 single point with band energies (6 atoms, 36 k-points, bands at 6 k-points, spin-polarised): 35 s on 16 vCPUs (Intel Xeon).", "PBEsol+U single point (6 atoms, 6 k-points, spin-polarised, cell with vacuum): 12 s on 4 vCPUs (Intel Xeon).", "HSE06 single point (6 atoms, 18 k-points, spin-polarised): 25 s on 32 vCPUs (Intel Xeon).", "r²SCAN+U+rVV10+SOC single point with band energies, 2 runs (6 atoms, 15 k-points, cell with vacuum): 26 s (with a search for the band edges over many further k-points) and 29 s (bands at 18 k-points) on 16 vCPUs (Intel Xeon).", "Together these used 2.8 vCPU-hours."]}}